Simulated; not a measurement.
{"formula": "Sr2Pt2Ga", "space_group": "Immm", "property": "plasma frequency and Fermi velocity", "method": {"name": "r²SCAN", "program": "The DFT code and BoltzTraP2 26.3.1", "known_error": "In our tests on 28 metals, its plasma frequencies missed the measured ones by 13% in the median and were mostly too high, most of all in the magnets Fe and FeSn, at 1.7 and 2.6 times the measured."}, "notes": ["BoltzTraP2 interpolated the bands from 2084 irreducible k-points. The sums over the Fermi surface are at 300 K, without spin–orbit coupling. The plasma frequency is Drude's, unscreened. All electrons are taken to have one mean free path λ, which isn't calculated. Correlations that make electrons heavier are left out."], "caution": "The crystal's structure or ground state is in some doubt; see the notes after the results.", "structure": {"cell": {"a": 4.296, "b": 5.786, "c": 9.537}, "sites": [["Sr", "4i", 0, 0, 0.3072], ["Pt", "4g", 0, 0.2462, 0], ["Ga", "2b", 0, 0.5, 0.5]], "relaxed_in": "r²SCAN", "starting_structure": "a calculated one from the Alexandria database"}, "values": {"plasma_frequency_eV": 3.92, "rms_fermi_velocity_1e5_m_per_s": 5.95, "resistivity_times_mean_free_path_1e-16_ohm_m2": 21.7, "lowest_plasma_frequency_eV": 2.01, "highest_plasma_frequency_eV": 5.62, "resistivity_times_mean_free_path_along_best_axis_1e-16_ohm_m2": 11.9, "resistivity_times_mean_free_path_along_worst_axis_1e-16_ohm_m2": 51.6}, "ground_state": {"method": "r²SCAN", "program": "dft", "energy_above_hull_meV_per_atom": 32, "magnetic_order": "none"}, "notes_on_the_results": {"notes": ["The plasma frequency is 5.62 eV along a, 3.24 along b and 2.01 along c, with a root mean square of 3.92. On their own k-mesh, these sums have 0.39 states per eV and atom at the Fermi level.", "The resistivity times λ is 11.9 × 10⁻¹⁶ Ω m² along a, 28.9 along b and 51.6 along c, with a harmonic mean of 21.7.", "The remaining notes are on the crystal's structure and ground state.", "The crystal lies 32 meV per atom above another structure of this formula, one built by analogy with a form of Sr₂Pt₂In, in space group C2/c."]}, "run_times": {"this_property": ["r²SCAN single point with band energies, 5 runs (5 atoms, 432 k-points): from 17 s (bands at 136 k-points) to 25 s (bands at 298 k-points) on 4 vCPUs, summing to 1.9 min.", "r²SCAN single point with band energies, 2 runs (5 atoms, 432 k-points): 12 s (bands at 903 k-points) and 14 s (bands at 2,084 k-points) on 16 vCPUs (AMD EPYC).", "BoltzTraP2, band interpolation and Boltzmann transport, 4 runs (5 atoms, 3 bands): from 5 s (136 irreducible k-points) to 15 s (2,084 irreducible k-points) on 4 vCPUs (AMD EPYC), summing to 32 s.", "Together these used 16 vCPU-minutes."]}}